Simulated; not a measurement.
{"formula": "EuAuSb", "space_group": "P6_3/mmc", "property": "sound speeds, the Debye temperature, and rough estimates of the thermal conductivity", "method": {"name": "Christoffel's equation for sound, starting from the crystal as relaxed in revPBE", "program": "dft", "run_in": "revPBE", "by_quantity": ["Debye temperature, longitudinal speed of sound, transverse speed of sound: revPBE, from the elastic constants"], "in_general": "The elastic constants, from strained cells in the ground state's own method, give the speeds and the Debye temperature. Cahill's model gives the conductivity of a glass, and Slack's formula a rough one for the crystal, with no scattering calculated and the anharmonicity guessed from Poisson's ratio. In our test on 51 measured crystals, with r²SCAN's elastic constants, Slack's was typically off by a factor of 2.6, either way. The ground state's own program gives the stresses. Our own scripts fit the elastic constants to them, and apply the published formulas."}, "structure": {"cell": {"a": 4.773, "c": 8.541}, "sites": [["Eu", "2a", 0, 0, 0], ["Au", "2c", "1/3", "2/3", 0.25], ["Sb", "2d", "1/3", "2/3", 0.75]], "relaxed_in": "revPBE", "starting_structure": "a measured one from the Crystallography Open Database"}, "values": {"longitudinal_sound_speed_of_a_polycrystal_in_km/s": 2.88, "shear_sound_speed_of_a_polycrystal_in_km/s": 1.59, "Debye_mean_of_the_sound_speeds_in_km/s": 1.75, "highest_sound_speed_in_any_direction_in_km/s": 3.39, "lowest_sound_speed_in_any_direction_in_km/s": 1.48, "acoustic_impedance_of_a_polycrystal_in_MRayl": 26.7, "Debye_temperature_from_the_elastic_constants_in_K": 171, "least_lattice_thermal_conductivity_at_300_K_by_Cahill's_model_in_W/(m_K)": 0.36, "lattice_thermal_conductivity_at_300_K_by_Slack's_formula_in_W/(m_K)": null}, "notes_on_the_results": {"notes": ["Sound, from the elastic constants by the DFT code's revPBE: in a polycrystal 2.88 km/s lengthwise and 1.59 in shear, from a bulk modulus of 45.7 GPa, a shear modulus of 23.4 GPa and a density of 9.28 g/cm³. Its acoustic impedance is 26.7 MRayl.", "The three waves' speeds in km/s are 3.39, 1.67 and 1.48 along a; 2.28, 1.48 and 1.48 along c. Over all directions they range from 1.48 to 3.39.", "Debye temperature: 171 K, from a mean speed of 1.75 km/s, which is over the single crystal's directions and weights the slowest waves most.", "Cahill's model gives 0.36 W/(m K) at 300 K for the conductivity that its lattice would have as a glass, which is roughly the least that it could have.", "In revPBE it is a metal, whose electrons carry and scatter heat, so Slack's estimate is left out."]}, "run_times": {"this_calculation": ["revPBE relaxation in a fixed cell for the elastic constants, 5 runs (6 atoms, 1,568 k-points, spin-polarised): from 10 s (1 step) to 5.9 min (5 steps) on 16 vCPUs, summing to 10 min."]}}